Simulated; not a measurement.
{"formula": "Sc2TeS2", "space_group": "Immm", "property": "point defect", "of": {"defect": "Te vacancy"}, "method": {"name": "DD-RSH-CAM supercell at one k-point, with the atoms held where r²SCAN+rVV10 left them after a search in PBEsol, and corrected for its size", "program": "VASP 6.6.1, with our DFT code for the band gap and the permittivities, and pydefect 0.10.1 for the correction", "known_error": "Seven anion vacancies' levels were 0.2 eV from measured ones on average."}, "notes": ["Charges from +2 to 0 were calculated, in a supercell of 50 atoms whose images lie 10.9 Å apart. There, at one mean-value k-point, away from Γ, VASP relaxed six defect structures with PBEsol, and then, with r²SCAN+rVV10, the best at each charge that the defect held. A relaxation stops, often at its first step in the second functional, once it is predicted to gain under 4 meV more in the first or 8 meV in the second, and that gain is counted. One that runs out of steps may have up to 50 meV left. The size correction (after Kumagai and Oba) uses a static permittivity of 17 to 24 by axis.", "A shallow level's depth isn't the hybrid's own, since the model takes its mass and permittivity from the study in r²SCAN.", "The remaining notes are on the crystal's structure and ground state.", "Without spin–orbit coupling, a narrow gap in r²SCAN+rVV10 of a compound of Sb, Te, Hg or Tl can be too wide as well as too narrow."], "caution": "Some of these results are doubtful; see the notes after them.", "values": {"host_band_gap_eV": 1.77, "stable_charges": [2, 1, 0], "further_charges_may_be_stable": true, "transition_levels": [{"charges": "+2/+1", "above_valence_band_eV": 1.67, "below_conduction_band_eV": 0.1, "kind": "shallow donor"}, {"charges": "+1/0", "above_valence_band_eV": 1.74, "below_conduction_band_eV": 0.03, "kind": "shallow donor"}]}, "structure": {"cell": {"a": 3.9, "b": 5.079, "c": 12.531}, "sites": [["Sc", "4i", 0, 0, 0.1707], ["Te", "2b", 0, 0.5, 0.5], ["S", "4j", 0.5, 0, 0.3044]], "relaxed_in": "r²SCAN+rVV10", "starting_structure": "a calculated one, made by putting other elements into a structure from the Materials Project or the Crystallography Open Database and relaxing it with the learned potential PET-OMat"}, "ground_state": {"method": "r²SCAN+rVV10", "program": "our DFT code", "energy_above_hull_meV_per_atom": 25, "magnetic_order": "none"}, "notes_on_the_results": {"notes": ["VASP then ran DD-RSH-CAM on two of the defect's structures and on the perfect cell, with the atoms held. Those are the states that were stable in r²SCAN or might become so, and the hybrid hasn't tested any other charge. The valence-band top is the perfect cell's highest level, moved by r²SCAN's step from its k-point to the true top, and the gap of 1.8 eV is DD-RSH-CAM's by our DFT code. These values leave out spin–orbit coupling, which narrows the ground state's gap by 0.08 eV. DD-RSH-CAM's share of exact exchange falls from 100% at short range to 11% at long range, which is the inverse of the crystal's electronic permittivity, and is half way between at 0.4 Å.", "As the Fermi level rises through the gap, the defect's charge goes from +2 to +1, then 0. (+2/+1) is shallow: no deeper state of its electron was found, and a hydrogen-like model with a calculated band mass of 0.64 free-electron masses binds it by roughly 0.098 eV. (+1/0) is shallow: no deeper state of its electron was found, and a hydrogen-like model with a calculated band mass of 0.64 free-electron masses binds it by roughly 0.025 eV. No negative state was found to be stable in the gap.", "Counting from the valence-band top, the study from r²SCAN+rVV10's energies, in HSE06's gap of 1.5 eV, has (+2/+1) shallow, about 0.098 eV from the conduction-band bottom by a hydrogen-like model; (+1/0) shallow, about 0.025 eV from the conduction-band bottom by a hydrogen-like model.", "At a charge of +2, its 4 nearest Sc (at first 2.89 Å away) move about 0.25 Å outwards.", "In DD-RSH-CAM some of the charge is in a band at a charge of +1, so that state is left out.", "No run was made at a negative charge, since the search stops where PBEsol shows no level of the defect's own for more electrons, so such a state isn't ruled out.", "These further numbers aren't settled. A state at a charge of +1 isn't counted, since some of the charge is in a band. If it is counted, then by DD-RSH-CAM's own states, at +2 and +1, (+2/+1) lies 0.18 eV below the conduction-band bottom. The energy of so spread an electron depends on the cell. At its one k-point, the perfect crystal's lowest empty level lies 0.31 eV above the conduction-band bottom, and the electron gains up to 0.19 eV by exchange with itself."]}, "run_times": {"this_property": ["Our DFT code, r²SCAN DFPT permittivity and Born charges with their ground state (5 atoms, 144 k-points, 576-point k-mesh for the density and further k-points of its own for the field's response): 72 s on 4 vCPUs (AMD EPYC).", "Our DFT code, RPA@r²SCAN dielectric matrix at one q-point with its ground state (5 atoms, 9 k-points, 1,114 empty bands, 150 eV screening cutoff): 15 s on 16 vCPUs (Intel Xeon).", "Our DFT code, DD-RSH-CAM single point (5 atoms, 144 k-points): 43 s on 16 vCPUs (Intel Xeon).", "Our DFT code, DD-RSH-CAM's screened stand-in single point with band energies (5 atoms, 144 k-points, bands at 6 k-points): 74 s on 16 vCPUs (Intel Xeon).", "Our DFT code, r²SCAN single point, 2 runs (5 atoms): 5 s (72 k-points) and 12 s (320 k-points) on 4 vCPUs (AMD EPYC).", "Our DFT code, r²SCAN single point with band energies, 3 runs (5 atoms, 72 k-points): from 7 s (bands at 12 k-points) to 46 s (bands at 109 k-points) on 4 vCPUs, summing to 61 s.", "Our DFT code, HSE06 single point with band energies (5 atoms, 144 k-points, bands at 6 k-points): 1.8 min on 16 vCPUs (Intel Xeon).", "Our DFT code, r²SCAN single point with band energies (5 atoms, 243 k-points, bands at 4 k-points): 4 s on 4 vCPUs (AMD EPYC 9R45).", "Our DFT code, r²SCAN DFPT Γ-point phonons, permittivity and Born charges with their ground state (5 atoms, 144 k-points, 576-point k-mesh for the density and further k-points of its own for the field's response): 1.9 min on 4 vCPUs (Intel Xeon Platinum 8375C).", "pydefect, finite-size charge corrections, 6 runs: 2 to 4 s each on 4 vCPUs, summing to 15 s.", "Its runs, timed or not, include those on the perfect crystal, and the semilocal search for the defect's structures."]}}